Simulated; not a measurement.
{"property": "binding of a point defect to a dislocation", "host": "GaSb", "host_structure": "zinc-blende", "dislocation": "30° Shockley partial", "burgers_vector": "1/6⟨112⟩, 2.50 Å long", "line": "⟨110⟩", "glide_plane": "{111}", "core": "Sb core", "form": "glide set, with its core atoms paired along the line", "defect": "interstitial Be", "series": ["Interstitials at the 30° Shockley partial (Sb core) in GaSb, by defect", "Interstitial Be at the dislocations of GaSb, by dislocation"], "definition": "The defect's energy in the perfect crystal less that at its best place found at the core, each over the same cell without it, so that a positive value means attraction. The defect is defined by the atoms added and removed, and may take any shape. The main value has the Fermi level at the middle of each method's own gap, and on each side the charge that HSE06 makes stable there, among those found. The cores' own bands keep their filling.", "cell": "A periodic cell of 576 atoms, 17.3 Å long along the line, has two straight dislocations of opposite sign, joined by a ribbon of intrinsic stacking fault. Each lies 21 Å from the nearest other, and the cell was strained to cancel its mean stress, except along the line. The two cores are chemically unlike, and can carry opposite charges, which shifts each one's electrostatic potential. One dislocation takes the defect.", "method": "Plane-wave PAW DFT in our DFT code, at 0 K, with no vibrations or spin–orbit coupling. Every run has a cutoff of 330 eV (the middle of its fade, and below the program's default for many elements), with our DFT code's larger frozen core for Sb, and Gaussian smearing of 0.01 eV. r²SCAN relaxed the structures, at its own lattice. The values in HSE06 and a dielectric-dependent r²SCAN hybrid (6.4% exact exchange, which is 1/ε∞ in r²SCAN) are single points on those. Each supercell's energy follows our DFT code's search for lower electronic states, magnetic ones included. The reference is a perfect supercell of 576 atoms with the same length along the line. Forces are under 0.02 eV/Å, at the k-point (¼, ¼, ¼). Charged cells have Kumagai and Oba's correction, with r²SCAN's static permittivity (a mean of 16.8), and the two cells are aligned by the potential at the atoms farthest from the cores. A charge counts only where our own test finds its carriers bound to the defect, and not spread through the cell or along a core. A carrier that only a hybrid's own relaxation would trap is missed.", "search": "At the core the learned potential PET-MAD made 96 relaxations, from unlike hollows and other places and from random leaps. At each charge of the main search another learned potential relaxed 76 starts. In 88 more in all, the interstitial had changed places with a near atom. DFT relaxed 19 structures: the lowest of those, and at other charges its own lowest and some with a bond opened. The perfect crystal was searched likewise, with 11 in DFT.", "known_errors": "This kind of calculation missed its small check against measurements. In Si, r²SCAN binds neutral O 44% and neutral B 90% more strongly than measured, and neutral Au 53% more weakly, though measurements average over sites. A weaker check of sites, mostly against images of nitride alloys, passed with 9 of 10: in eight cases in GaN, AlN and diamond (four from one experiment) r²SCAN puts the solute on the observed side of the core, as its size alone would, and in GaN it picks the dislocation that gathers more Al, but not the one that gathers more Mg. Binding energies in other hosts, and the charge levels, are unchecked. In 15 repeats, a cell with 1.8 times the atoms changed r²SCAN's binding by 0.025 eV (3%) on average, and by up to 0.08 eV (20%) for a charged dopant in GaAs. In 5, a longer line changed it by 0.016 eV (1%) on average. In 29 random cases, two searches from different seeds, one twice as wide and neither with exchanges of atoms, gave main values within 0.05 eV in 25. For a vacancy and an interstitial in SiC they differed by 0.6 and 0.7 eV (19 and 66%). In 6 cases the energy at some charge differed by over 0.1 eV, so the other charges and the levels are less sure. On 67 bindings in 14 semiconductors, r²SCAN in VASP differed by 0.024 eV (2%) on average, and at most by 0.18 eV (43%), for Cu in InP. That leaves out five in which VASP ended in another spin state, and those in which it gave no value. In 58 tests of r²SCAN, PBEsol and RPBE on small cells, these settings gave forces within 0.5% of those at 600 eV with the default cores.", "doubts": ["Some of these results are doubtful; see the notes after them."], "charge": {"at_the_core": 0, "in_the_perfect_crystal": 0}, "binding_energy_eV": {"r²SCAN": 0.84, "HSE06": 0.72, "dielectric-dependent r²SCAN hybrid": 0.9}, "agreement": "All find attraction. They span 0.18 eV, or 22% of their mean size.", "by_charge": {"+2": {"r²SCAN at the core": "leaves holes in a band", "r²SCAN in the perfect crystal": "3 Sb + 3 Ga at 2.52–2.70 Å, 0.0 μB, and metastable, as freeing carriers to a band gains 0.47 eV"}, "+1": {"r²SCAN at the core": "leaves holes in a band", "r²SCAN in the perfect crystal": "4 Sb + 6 Ga at 2.63–3.16 Å, 1.0 μB, and metastable, as freeing carriers to a band gains 0.68 eV"}, "0": {"r²SCAN at the core": "3 Sb + 1 Ga at 2.36–2.83 Å, 0.0 μB", "r²SCAN in the perfect crystal": "4 Sb + 1 Ga at 2.46–2.58 Å, 0.0 μB", "binding_eV": {"r²SCAN": 0.84, "HSE06": 0.72}}, "−2": {"r²SCAN at the core": "1 Ga + 3 Sb at 2.16–2.53 Å, 0.0 μB", "r²SCAN in the perfect crystal": "not calculated"}}, "charge_levels": {"about": "Transitions between the charges that count, in eV above the perfect crystal's valence edge, so with no shallow, hydrogen-like ones. HSE06 has only the charges that r²SCAN makes stable in or near its gap, at the core or in the crystal. The core's are given only within the window in which the clean core stays neutral, as judged by the clean array's bands and by opening a bond to trap two carriers.", "r²SCAN": {"crystal's_gap": 0.42, "in_the_perfect_crystal": "none found", "window": [0.09, 0.36], "at_the_core": "none found", "binding_eV_with_the_Fermi_level_at_the_window's_ends": [0.84, 0.84]}, "HSE06": {"crystal's_gap": 0.78, "in_the_perfect_crystal": "none found", "window": [0.1, 0.65], "at_the_core": {"0/−2": 0.59}, "binding_eV_with_the_Fermi_level_at_the_window's_ends": [0.72, 0.84]}}, "structures_in_r²SCAN": {"about": "Of the main states. Atoms are given in Å from the guest, with z along the line, and at the core y normal to {111}. The crystal's nearest neighbours are 2.66 Å apart. An interstitial's clean site is the six nearest atoms of the clean cell. A Löwdin charge depends on its basis, and suits only a comparison of the two places.", "clean_core": {"period_ang": 8.67, "in_8.67_ang_of_line": {"rings_of_3_4_5_or_7_atoms": {"5": 3}, "atoms_without_their_four_usual_neighbours": {"Sb bonded to 3 Ga and 1 Sb": 2}}, "shortest_and_longest_bonds_ang": {"Ga–Sb": [2.61, 2.76], "Sb–Sb": [2.93, 2.93]}, "least_and_greatest_bond_angle_deg": [92, 123]}, "at_the_core": {"ang_from_the_core's_middle": 1.5, "side": "the extra half-plane's (compressed)", "clean_site's_Voronoi_volume_percent_over_the_crystal's": 3.4, "electron's_potential_energy_at_the_clean_site_over_the_far_atoms'_eV": -0.2, "nearest_atoms": "3 Sb + 1 Ga at 2.36–2.83 Å", "host_atoms_that_moved_over_0.3_bonds": 1, "Lowdin_charge_e": 1.29, "moment_added_to_the_cell_muB": 0.0, "atoms": ["Be 0.00 0.00 0.00", "Sb 0.77 0.00 2.23", "Sb 0.70 0.03 -2.33", "Ga -1.58 1.23 -1.39", "Sb -2.67 0.19 0.90", "Ga 0.78 -2.56 -1.70", "Ga -1.43 1.14 3.15", "Ga 0.81 -2.60 2.64", "Ga -2.88 -2.50 0.72", "Ga 3.11 1.08 -2.09", "Ga 3.16 1.09 2.22", "Sb 2.05 -3.43 0.44", "Sb -1.11 3.79 -0.86", "Sb -1.70 -3.42 -1.49", "Sb 4.40 0.19 0.07", "Sb -2.76 0.20 -3.55", "Sb -1.68 -3.42 2.86"]}, "in_the_perfect_crystal": {"nearest_atoms": "4 Sb + 1 Ga at 2.46–2.58 Å", "host_atoms_that_moved_over_0.3_bonds": 1, "Lowdin_charge_e": 1.31, "moment_added_to_the_cell_muB": 0.0, "relaxation_volume_from_the_cell's_pressure_ang3": 4.2, "atoms": ["Be 0.00 0.00 0.00", "Sb 1.16 -0.83 2.01", "Ga -1.20 0.85 -2.08", "Sb 0.01 2.58 0.02", "Sb -2.42 -0.87 0.02", "Sb 1.23 -0.87 -2.09", "Ga 0.00 0.00 4.24", "Ga 3.68 0.00 2.12", "Ga 1.22 -3.48 2.12", "Ga 2.48 3.55 -0.04", "Ga -1.28 3.55 2.14", "Ga 3.74 0.01 -2.20", "Ga 1.23 -3.53 -2.20", "Ga -3.78 0.02 2.14", "Ga -2.52 -3.53 -0.04", "Ga -1.25 3.63 -2.16", "Ga -3.84 -0.04 -2.16", "Ga 0.05 -0.04 -4.41"]}}, "notes_on_the_results": {"doubts": ["Our DFT code warned of gap_may_close in HSE06 and the dielectric-dependent r²SCAN hybrid."]}, "run_times": ["r²SCAN relaxation of the host alone in the dipole's cell, with a search for lower electronic states, in our DFT code (576 atoms): 65 s on one H100.", "a search of a defect's sites and shapes, with the learned potential PET-MAD, 2 runs (576 atoms): 368 to 574 s each on 16 vCPUs (AMD EPYC).", "r²SCAN relaxation of the defect in the dipole's cell, with a search for lower electronic states, in our DFT code, 19 runs (577 atoms): 65 to 159 s each on one H100.", "relaxations with a learned potential, and not DFT, 12 runs (577 atoms): 5 to 21 s each on one shared H100.", "r²SCAN relaxation of the host after the guest has left, in the dipole's cell, with a search for lower electronic states, in our DFT code, 2 runs (576 atoms): 75 to 107 s each on one H100.", "HSE06 single point of the defect in the dipole's cell, with a search for lower electronic states, in our DFT code, 3 runs (577 atoms): 130 to 143 s each on one H100.", "HSE06 single point of the host alone in the dipole's cell, with a search for lower electronic states, in our DFT code (576 atoms): 136 s on one H100.", "r²SCAN relaxation of carriers that the clean core traps, in the dipole's cell, with a search for lower electronic states, in our DFT code, 2 runs (576 atoms): 65 to 72 s each on one H100.", "HSE06 single point of carriers that the clean core traps, in the dipole's cell, with a search for lower electronic states, in our DFT code (576 atoms): 144 s on one H100.", "dielectric-dependent r²SCAN hybrid single point of the defect in the dipole's cell, with a search for lower electronic states, in our DFT code (577 atoms): 166 s on one H100.", "dielectric-dependent r²SCAN hybrid single point of the host alone in the dipole's cell, with a search for lower electronic states, in our DFT code (576 atoms): 178 s on one H100.", "r²SCAN relaxation of the host alone in the perfect supercell, with a search for lower electronic states, in our DFT code (576 atoms): 57 s on one H100.", "r²SCAN relaxation of the defect in the perfect supercell, with a search for lower electronic states, in our DFT code, 11 runs (577 atoms): 58 to 147 s each on one H100.", "HSE06 single point of the defect in the perfect supercell, with a search for lower electronic states, in our DFT code, 2 runs (577 atoms): 130 to 147 s each on one H100.", "HSE06 single point of the host alone in the perfect supercell, with a search for lower electronic states, in our DFT code (576 atoms): 136 s on one H100.", "dielectric-dependent r²SCAN hybrid single point of the defect in the perfect supercell, with a search for lower electronic states, in our DFT code (577 atoms): 177 s on one H100.", "dielectric-dependent r²SCAN hybrid single point of the host alone in the perfect supercell, with a search for lower electronic states, in our DFT code (576 atoms): 161 s on one H100."]}